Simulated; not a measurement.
{"step": "MoCl4* + H* → MoCl3* + HCl*", "covered_by": "H*, 6 in the cell, or 5.3 a nm²", "face": "Mo(110)", "about": "Part of a network of reactions for the thermal atomic layer deposition of Mo on itself. The slab was cut from the crystal at rev-vdW-DF2's lattice (a = 3.149 Å), and is 6.7 Å thick, with its lowest 50% of atoms held. In rev-vdW-DF2's tests of this slab with Cl, CO and an adatom, a finer k-mesh than the energies' moved an energy of adsorption by up to 0.03 eV (1.5%), a wider cell (where the site was the same) by 0.02 eV (0.8%), and more held layers by 0.02 eV (0.9%), where the percentages are of those energies' mean size. ", "method": "Plane-wave PAW DFT in our DFT code. rev-vdW-DF2 made the structures and vibrations, from starts that learned potentials proposed, and r²SCAN+rVV10, optB88-vdW and RPBE are single points on those structures. optB88-vdW is close kin to rev-vdW-DF2, so their agreement shows little. RPBE has no dispersion, so it binds large fragments too weakly, to the slab and to each other. A star marks what is adsorbed. Energies are electronic, with no zero-point energy unless they say so. PET-MAD ran with D3 dispersion. The slab is Mo64, with its lowest 32 atoms held, in a cell of 1.12 nm² by 22.5 Å, with a dipole correction. Its k-mesh is 2×2 shifted for structures and 3×3 for energies, which are extrapolated from a Gaussian smearing of 0.2 eV. Each energy had a search for lower electronic states. rev-vdW-DF2's also tested for a magnet, and the other methods have spin only where it found one. In a bond or a structure the slab's atoms are marked (s) and the layer's (l), and z is from the slab's highest atom under the layer alone. Atoms count as bonded within 1.22 times the sum of their covalent radii plus 0.1 Å, and hollows of different stacking aren't told apart. Wavenumbers are with the slab held still, so by the reduced mass the stretch of a bond to one of its atoms is too low, by up to about half where that atom is much the lighter. The layer is held still too, so the stretch of a heavy atom's bond to one of its light atoms can be several times too low. The layer's copies are spectators, and whatever the equation names is added to them. Every structure has that same count, which stay whole on the slab but are arranged anew, and its energy is taken against the layer alone, as its own search arranged it, which needn't be the lowest way. What is added can squeeze the spectators into the rest of a small cell, which can cost more than on a wide face at this coverage. Only a metal atom that is added, bare or in a complex, may bond to spectators, and not if one of its ligands is their like. Any other bond to one counts as another species, and so as another step. Whether such a layer would form, or last at a process's temperature, isn't tested here. Each reactant and product is at its lowest found, in a cell of its own with the whole layer. But MoCl4* was sought by landing the free molecule, so a lower form may lie behind a barrier. A path may pass through such a form, and the values still count from the given one.", "the_layer_alone_in_rev-vdW-DF2": {"copies_by_their_bonds": {"H to 3 Mo": 6}}, "search": "The learned potential PET-MAD began 36 scans and 80 guesses with the bonds half made, and refined the lowest. DFT tried 1 of its lowest paths, and a lower one may exist. Moves between sites, of the spectators too, are taken to be faster than the step.", "known_errors": ["Against 15 barriers of small molecules on Ru, Rh, Ir and NiAl, derived from measurements (three are those of functionals that match molecular beams, one of them RPBE), the mean absolute error was 0.41 eV (46% of the mean size) in rev-vdW-DF2, 0.50 (55%) in r²SCAN+rVV10, 0.35 (39%) in optB88-vdW and 0.16 (18%) in RPBE. On average rev-vdW-DF2 put the 7 from the gas 0.56 eV (77%) too low, the 5 splittings on the surface 0.29 eV (31%) too low and the 3 recombinations 0.28 eV (22%) too high. In rev-vdW-DF2, 29 differences between them of over 0.2 eV (0.87 on average) were 58% off, and 86% had the right sign. So rev-vdW-DF2 missed our pass mark (0.2 eV and 25%, with differences under 50% off and 85% right in sign). RPBE met it. Trends between faces are barely tested. No measured case had a halogen, a precursor or a large ligand, or was on Mo or a silicide.", "In all 26 whole reactions that were checked against tabulated enthalpies (of metal halides, carbonyls and RuO₄), all four methods put the way from the gaseous precursor to the film too far uphill, by a mean 1.6 to 1.9 eV a molecule (47% to 57% of the mean size). Their spread doesn't show this error, and how it's shared among the steps is unknown.", "That check is of clean faces. Among spectators only two values were checked, water's binding among O on Ru and CO's barrier to burning among O on Rh (with 0.44 of a layer, against the measured 0.5), and the mean absolute error was 0.18 eV (20% of the mean size) in rev-vdW-DF2, 0.33 (37%) in r²SCAN+rVV10, 0.18 (21%) in optB88-vdW and 0.27 (30%) in RPBE. These are too few for a pass.", "A lower arrangement may exist. A fragment that is no step's reactant has seldom had such a start.", "Of 161 random states and tops on covered faces, a search twice as long from another seed found one lower by over 0.1 eV for 29 (18%), by 1.12 eV at most, and only a higher one for 25. It found one for 1 of the 2 that had none.", "In 14 random cases with no spin in the narrower cells, VASP's r²SCAN+rVV10 gave the saddles' heights over their two ends within 0.008 eV of this program's on average (1.0% of their mean size), and 0.04 eV at worst."], "outcome": "On the lowest proposed path DFT found no saddle, and its products relaxed straight back to the reactants. The path may rise further, so the barrier is a lower bound for it. The top is no stationary point: DFT relaxed it with its reacting coordinates held where PET-MAD's path was highest, and with springs on any other bond within the adsorbate that was about to part.", "top_above_the_reactants_eV": {"covered": {"r²SCAN+rVV10": 2.69, "optB88-vdW": 2.62, "RPBE": 2.5}}, "rates": {"about": "By transition-state theory, at kT/h over the highest in free energy of the top and the two sides, with no tunnelling, diffusion or count of equivalent paths. Where two fragments meet, a constant is per site, and is to be multiplied by both coverages. The adsorbate's atoms vibrate harmonically on a rigid slab, with imaginary modes and those under 50 cm⁻¹ raised to that, which understates the entropy of what is loosely bound. They leave out the layer's own vibrations and the entropy of its arrangements. The products apart have no energy here, so no rise to them is counted.", "forward": {"rev-vdW-DF2_zero_point_change_to_the_top_eV": -0.1, "rev-vdW-DF2_prefactor_over_the_top_at_300_°C_per_s": "2.4e+14", "log10_rate_constant_per_s": {"r²SCAN+rVV10": [-13.4, -8.4, -4.9], "optB88-vdW": [-12.6, -7.7, -4.4], "RPBE": [-11.3, -6.7, -3.5], "range_without_RPBE": [1.7, 1.4, 1.1]}}}, "in_rev-vdW-DF2": {"apart": {"MoCl4*": "Mo to 4 Mo; Cl to 1 Mo (×2); Cl to 2 Mo; Cl to 3 Mo", "H*": "H to 3 Mo"}, "along_the_path": {"before": {"eV_against_the_top_on_the_structures_mesh": -1.92, "parting_Mo1–Cl5_Å": 2.6, "forming_Cl5–H6_Å": 2.98, "bonded": "Mo to 4 Mo; Cl to 1 Mo (×3); Cl to 2 Mo; H to 3 Mo"}, "top": {"eV_against_the_top_on_the_structures_mesh": 0.0, "parting_Mo1–Cl5_Å": 4.48, "forming_Cl5–H6_Å": 1.44, "bonded": "Mo to 4 Mo; Cl to 2 Mo (×2); Cl to 3 Mo; Cl to 1 Mo; H to 1 Mo"}}, "at_the_top": {"bonds_to_the_slab_Å": {"Mo1–Mo(s)": [2.5, 2.52, 2.57, 3.3], "Cl2–Mo(s)": [2.57, 2.93], "Cl3–Mo(s)": [2.64, 2.68, 2.79], "Cl5–Mo(s)": [2.63, 2.69], "H6–Mo(s)": [2.06]}, "own_bonds_Å": {"Mo1–Cl2": 2.56, "Mo1–Cl3": 2.49, "Mo1–Cl4": 2.42, "Cl5–H6": 1.44}, "bader_charge_e": -1.57, "bader_charges_e": {"Mo1": 0.61, "Cl2": -0.58, "Cl3": -0.6, "Cl4": -0.58, "Cl5": -0.44, "H6": 0.03}, "work_function_eV": {"the_layer_alone": 4.86, "with_it": 4.6}, "wavenumbers_cm-1": "411i 249i 45 55 71 83 97 106 134 137 151 162 204 231 237 296 358 1220", "to_the_nearest_spectators_Å": ["H6–H(l) 2.22", "Cl2–H(l) 2.66", "Cl2–H(l) 3.03"], "structure_Å": "Mo1 0.00 0.00 1.93; Cl2 -2.26 -1.10 2.42; Cl3 -0.73 2.37 2.15; Cl4 1.69 -1.62 2.53; Cl5 3.25 3.07 2.21; H6 4.37 2.57 1.47; Mo(s) -1.26 -1.09 0.05; Mo(s) -2.14 1.62 0.00; Mo(s) 1.47 -1.01 0.07; Mo(s) 0.59 1.53 0.02; Mo(s) -4.01 -0.97 0.07; Mo(s) -0.33 4.11 0.01; Mo(s) 3.33 1.56 -0.01; Mo(s) 2.35 4.13 -0.02; H(l) 6.43 3.28 1.09; H(l) -3.63 0.76 1.10; H(l) -4.43 -2.77 1.11"}}, "doubts": ["Some of these results are doubtful; see the notes after them."], "notes_on_the_results": {"doubts": ["On PET-MAD 19 of 56 starts of MoCl4* broke up, so it may split where it reaches the slab, as most of those starts put it in a ready hole in the layer. Its state is only the lowest that stayed whole.", "In rev-vdW-DF2 4 of 5 starts of MoCl4* on the clean face didn't stay as they were. The lowest of those became MoCl2* + 2 Cl*, 0.98 eV below the given state, which may be short-lived.", "On PET-MAD 63 of 64 starts of MoCl4* on the clean face broke up, so it may split as it lands. Its state is only the lowest that stayed whole."]}, "run_times": ["a search for a fragment's layers with the learned potential PET-MAD (90 atoms): 822 s on 16 vCPUs (AMD EPYC).", "anneals by molecular dynamics, and relaxations with a learned potential, and not DFT (70 atoms): 67 s on one shared H100.", "relaxations with a learned potential, and not DFT (70 atoms): 1 s on one shared H100.", "rev-vdW-DF2 relaxation of a slab in our DFT code, 4 runs (70 atoms): 33 to 42 s each on 16 vCPUs (AMD EPYC).", "rev-vdW-DF2 single point on a slab in our DFT code, with a search for lower electronic states, 3 runs (70 to 76 atoms): 25 to 407 s each on 16 vCPUs (AMD EPYC, Intel Xeon).", "a search for a fragment's poses with the learned potential PET-MAD (69 atoms): 373 s on 16 vCPUs (AMD EPYC).", "a search for a step's saddles with the learned potential PET-MAD, 2 runs (70 to 76 atoms): 1,311 to 1,339 s each on 16 vCPUs (AMD EPYC, Intel Xeon).", "a search for a fragment's poses among spectators with the learned potential PET-MAD (75 atoms): 437 s on 16 vCPUs (AMD EPYC).", "rev-vdW-DF2 search for a saddle and its ends in our DFT code, with the learned potential PET-MAD choosing the steps (76 atoms): 1,706 s on 16 vCPUs (Intel Xeon).", "r²SCAN+rVV10 single point on a slab in our DFT code, with a search for lower electronic states, 2 runs (70 to 76 atoms): 101 to 243 s each on 16 vCPUs (AMD EPYC, Intel Xeon).", "optB88-vdW single point on a slab in our DFT code, with a search for lower electronic states, 2 runs (70 to 76 atoms): 54 to 65 s each on 16 vCPUs (AMD EPYC).", "RPBE single point on a slab in our DFT code, with a search for lower electronic states, 2 runs (70 to 76 atoms): 43 to 56 s each on 16 vCPUs (AMD EPYC, Intel Xeon).", "rev-vdW-DF2 force constants of an adsorbate by finite differences in our DFT code (76 atoms): 581 s on 16 vCPUs (AMD EPYC)."]}